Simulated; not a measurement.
{"formula": "RbAlF4", "space_group": "P4/mbm", "property": "refractive index and optical absorption", "method": {"name": "r²SCAN by independent particles, moved to HSE06's gap, without excitons, local fields, phonons or spin–orbit coupling", "program": "dft", "known_error": "In our tests on 54 crystals with direct gaps over 1.2 eV, it missed the refractive index measured below the gap by 3% on average, while Abbe numbers were about a quarter too high, and absorption near the edge was often only half the measured."}, "notes": ["The onsets rest on HSE06's gap, which is too narrow in such halides, and leave out excitons, which lower a real edge and so take back part of that error. In our tests on five, that gap lay from 1.5 eV under the measured edge of absorption to 0.3 above it.", "The remaining notes are on the crystal's structure and ground state.", "The gap of a halide in r²SCAN is typically 25 to 35% too narrow, by our tests."], "values": {"refractive_index_at_long_wavelengths": 1.41, "electronic_permittivity": 2.0, "refractive_index_at_589_nm": 1.42, "refractive_index_at_589_nm_by_polarisation": {"across c": 1.42, "along c": 1.41}, "birefringence_at_long_wavelengths": 0.007, "birefringence_at_589_nm": 0.007, "abbe_number": 130, "onset_of_direct_absorption_at_1_per_μm_eV": 9.99, "onset_above_band_gap_eV": 0.46, "onset_of_direct_absorption_at_10_per_μm_eV": 10.73, "direct_absorption_at_589_nm_per_μm": 0, "efficiency_of_an_ideal_solar_cell_0.5_μm_thick_by_direct_absorption_percent": 0.0}, "structure": {"cell": {"a": 5.112, "c": 6.287}, "sites": [["Rb", "2c", 0, 0.5, 0.5], ["Al", "2a", 0, 0, 0], ["F", "4e", 0, 0, 0.2804], ["F", "4g", 0.2054, 0.7054, 0]], "relaxed_in": "r²SCAN", "starting_structure": "a measured one from the Crystallography Open Database"}, "ground_state": {"method": "r²SCAN", "program": "dft", "energy_above_hull_meV_per_atom": 0, "magnetic_order": "none"}, "notes_on_the_results": {"notes": ["Every transition is moved up by 1.35 eV, which makes the least direct gap 9.66 eV, as in HSE06. The band gap in HSE06 is 9.52 eV, and without phonons nothing is absorbed between the two.", "The transition across r²SCAN's least direct gap, at Γ, is forbidden or nearly so: its Kane energy 2|p|²/m is under 0.01 eV. The first transition at that point whose mean Kane energy is 1 eV or more lies 0.30 eV higher.", "Direct absorption that is under 1 per μm, but can still matter in a thick piece, begins at the least direct gap of 9.66 eV.", "Some polarisation reaches 1 per μm at 9.97 eV, and at 10.17 eV all of them do, a spread of 0.20 eV. By axis, it is first reached at 9.97 eV across c and 10.17 eV along c.", "Up to 17 eV, the mean ε₂, smoothed, has peaks of 1.3 at 13.6 eV, 1.2 at 14.4 eV and 1.3 at 16.4 eV."]}, "run_times": {"this_property": ["HSE06 single point (12 atoms, 32 k-points): 7 s on 16 vCPUs (Intel Xeon).", "r²SCAN single point with independent-particle optics, 2 runs (12 atoms, 96 k-points): 6 s (1 k-point for the optics, 30 empty bands) and 72 s (44 empty bands) on 4 vCPUs (AMD EPYC).", "Together these used 7.1 vCPU-minutes."]}}